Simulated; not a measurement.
{"formula": "BaSrMgTe3", "space_group": "Pnma", "property": "Bader charges", "method": {"name": "r²SCAN+rVV10, with Bader's analysis of the density", "program": "our DFT code", "known_error": "In our tests on over 100 crystals, our DFT code's and VASP's mean charges of an element differed by 0.01 e in the median, and by about 0.3 e at most, in perchlorates, where our DFT code's match a calculation with all the electrons."}, "notes": ["Sites are numbered by element in the order of the structure's list, and are given only where an element's atoms differ by 0.05 e or more.", "A Bader charge is not an oxidation state: in a salt it's usually smaller, and in an alloy it also counts how the atoms share the space.", "Our own script averages the atoms' charges, and gives any maximum of the density on a bond between two like atoms of a non-metal or metalloid to those atoms.", "The values leave out spin–orbit coupling.", "The remaining notes are on the crystal's structure and ground state.", "The gap in r²SCAN+rVV10 is typically 20 to 30% too narrow, by our tests.", "With spin–orbit coupling a gap in r²SCAN+rVV10 is usually too narrow, so it needn't be nearer the real one than the gap without."], "caution": "The crystal's structure or ground state is in some doubt; see the notes after the results.", "values": {"mean_charges_e": {"Ba": 1.41, "Sr": 1.51, "Mg": 1.6, "Te": -1.51}, "charges_of_unlike_sites_e": {"Te1": -1.56, "Te2": -1.47, "Te3": -1.49}, "mean_basin_volumes_Å3": {"Ba": 28.9, "Sr": 21.3, "Mg": 7.2, "Te": 51.5}}, "structure": {"cell": {"a": 9.724, "b": 4.729, "c": 18.441}, "sites": [["Ba", "4c", 0.0744, 0.25, 0.2089], ["Sr", "4c", 0.2477, 0.25, 0.9597], ["Mg", "4c", 0.1257, 0.25, 0.6328], ["Te", "4c", 0.0128, 0.25, 0.4044], ["Te", "4c", 0.192, 0.25, 0.7793], ["Te", "4c", 0.3783, 0.25, 0.5646]], "relaxed_in": "r²SCAN+rVV10", "starting_structure": "a calculated one from the Open Quantum Materials Database"}, "ground_state": {"method": "r²SCAN+rVV10", "program": "our DFT code", "energy_above_hull_meV_per_atom": 31, "magnetic_order": "none"}, "notes_on_the_results": {"notes": ["The remaining notes are on the crystal's structure and ground state.", "The ground state's band edges weren't searched for again with spin–orbit coupling, so its gap with that may be too wide."]}, "run_times": {"this_property": ["Our DFT code, r²SCAN+rVV10 single point with Bader charges (24 atoms, 60 k-points): 37 s on 16 vCPUs (AMD EPYC)."]}}